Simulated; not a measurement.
{"formula": "C11H10Br2O3", "space_group": "P2_1", "property": "relaxed structure and formation energy", "method": {"name": "r²SCAN+rVV10", "program": "dft", "known_error": "On molecular and organic crystals with hydrogen in our tests, none with a Hubbard U, it put 14 formation energies 0.1 eV per atom below their measured enthalpies, and made volumes 5% too small, on average. Its competing phases and elements may have used any of our builds. Put on one zero, their energies agreed within 0.13 meV per atom in nine of ten, but about one magnetic run in fifty ended in another state."}, "notes": ["The hull is built from a list of measured and predicted phases of these elements, in the same method. Most of those were relaxed by a learned potential and then loosely by DFT, which in a few left the potential's cell as it was.", "The formation energy leaves out zero-point energy, which matters with so much hydrogen.", "The cohesive energy is relative to free atoms, and not to free molecules.", "An organic compound can lie far above the hull and still keep, since its bonds change only over high barriers.", "The groups are judged by their atoms' distances, and leave out bonds to metals.", "A label such as C1 counts that element's sites, in the structure's order.", "The formation energy is relative to graphite, H₂ molecules, O₂ molecules and solid Br₂.", "Our list of phases has no other structure of this formula, so none was compared.", "In a crystal of molecules, the gap in r²SCAN+rVV10 was typically 35 to 45% narrower than by G₀W₀ in our tests."], "structure": {"cell": {"a": 6.93, "b": 8.201, "c": 9.927, "beta": 109.63}, "sites": [["C", "2a", -0.0104, 0.0004, 0.1621], ["C", "2a", 0.0923, 0.5946, 0.3021], ["C", "2a", 0.0998, 0.864, 0.2619], ["C", "2a", 0.1338, 0.1036, 0.1094], ["C", "2a", 0.1949, 0.6085, 0.4643], ["C", "2a", 0.1926, 0.904, 0.4222], ["C", "2a", 0.231, 0.7791, 0.5162], ["C", "2a", 0.2562, 0.6221, 0.2348], ["C", "2a", 0.2656, 0.7814, 0.2145], ["C", "2a", 0.2647, 1, 0.0458], ["C", "2a", 0.3986, 0.8821, 0.1571], ["H", "2a", 0.0053, 0.4816, 0.2758], ["H", "2a", 0.0411, 0.188, 0.0285], ["H", "2a", 0.0974, 0.5753, 0.7878], ["H", "2a", 0.1219, 0.4399, 0.9297], ["H", "2a", 0.167, 0.9286, 0.9551], ["H", "2a", 0.234, 0.1775, 0.1965], ["H", "2a", 0.354, 0.528, 0.2173], ["H", "2a", 0.3643, 0.0765, 0.0076], ["H", "2a", 0.3501, 0.2646, 0.834], ["H", "2a", 0.5003, 0.9551, 0.2455], ["O", "2a", 0.0401, 0.2314, 0.7454], ["O", "2a", 0.2497, 0.4897, 0.5408], ["O", "2a", 0.4832, 0.2855, 0.9048], ["Br", "2a", 0.2494, 0.1214, 0.4793], ["Br", "2a", 0.3421, 0.8035, 0.7169]], "relaxed_in": "r²SCAN+rVV10", "before_relaxation": {"source": "a measured one from the Crystallography Open Database", "space_group": "P2_1", "cell": {"a": 7.088, "b": 8.305, "c": 10.113, "beta": 109.55}, "sites": [["C", "2a", 0.0019, 0, 0.1622], ["C", "2a", 0.095, 0.6013, 0.2997], ["C", "2a", 0.1089, 0.8649, 0.2617], ["C", "2a", 0.1425, 0.1017, 0.1126], ["C", "2a", 0.1914, 0.611, 0.4596], ["C", "2a", 0.1927, 0.9034, 0.4182], ["C", "2a", 0.2288, 0.783, 0.5109], ["C", "2a", 0.2582, 0.6284, 0.2362], ["C", "2a", 0.2692, 0.7814, 0.2153], ["C", "2a", 0.273, 0.9982, 0.0524], ["C", "2a", 0.4025, 0.8811, 0.1613], ["H", "2a", 0.0238, 0.4982, 0.269], ["H", "2a", 0.0641, 0.177, 0.0405], ["H", "2a", 0.0666, 0.5695, 0.7899], ["H", "2a", 0.1001, 0.4528, 0.9196], ["H", "2a", 0.187, 0.9375, 0.9715], ["H", "2a", 0.2288, 0.165, 0.1915], ["H", "2a", 0.3376, 0.548, 0.2155], ["H", "2a", 0.3595, 0.0683, 0.0195], ["H", "2a", 0.389, 0.2768, 0.845], ["H", "2a", 0.4948, 0.9433, 0.24], ["O", "2a", 0.0322, 0.2357, 0.7472], ["O", "2a", 0.2422, 0.4962, 0.532], ["O", "2a", 0.4831, 0.2844, 0.8998], ["Br", "2a", 0.2506, 0.1189, 0.4768], ["Br", "2a", 0.3326, 0.8052, 0.7066]]}}, "values": {"formation_energy_eV_per_atom": -0.168, "energy_above_hull_meV_per_atom": 302, "cohesive_energy_eV_per_atom": 4.77, "band_gap_eV": 2.3, "gap_is_direct": false, "least_direct_gap_eV": 2.35, "density_g_per_cm3": 2.19, "volume_Å3_per_atom": 10.22, "magnetic_order": "none", "covalent_groups_of_non_metals_per_formula_unit": {"C11H10Br2O3": 1}, "dimensions_of_bonding": 0, "is_polar": true, "nearest_neighbours_Å": {"H–O": 0.97, "C–H": 1.08, "C–O": 1.22, "C–C": 1.33, "C–Br": 1.87}, "neighbours": {"C1, C4 and C10": "2 H at 1.09 to 1.10 Å (107 to 108° apart) and 2 C at 1.52 to 1.53 Å (C–C–C 111 to 113°)", "C2 and C11": "1 H at 1.09 to 1.10 Å, 1 O at 1.42 to 1.43 Å and 2 C at 1.49 to 1.53 Å", "C3": "1 O at 1.44 Å and 3 C (1 at 1.52 and 2 at 1.54 Å)", "C5": "1 O at 1.22 Å and 2 C at 1.48 and 1.53 Å", "C6": "2 C at 1.35 and 1.54 Å (118° apart) and 1 Br at 1.87 Å", "C7": "2 C at 1.35 and 1.48 Å (120° apart) and 1 Br at 1.89 Å", "C8": "1 H at 1.08 Å and 2 C at 1.33 and 1.52 Å (C–C–C 107°)", "C9": "3 C (1 at 1.33, 1 at 1.49 and 1 at 1.54 Å)", "H1, H2, H3, H4, H5, H6, H7, H8 and H10": "1 C at 1.08 to 1.10 Å", "H9": "1 O at 0.97 Å, facing 1 O at 2.05 Å (O–H···O 160°)", "O1": "2 C at 1.43 and 1.44 Å (103° apart)", "O2": "1 C at 1.22 Å", "O3": "1 H at 0.97 Å and 1 C at 1.42 Å", "Br1 and Br2": "1 C at 1.87 to 1.89 Å"}, "lowest_mixture_of_other_formulas": [{"formula": "C", "share_of_atoms": 0.404}, {"formula": "(H3O)Br", "space_group": "R3m", "share_of_atoms": 0.288, "formation_energy_eV_per_atom": -0.827, "structure_is_from": "the Materials Project"}, {"formula": "(H3O)Br·2H2O", "space_group": "Cc", "share_of_atoms": 0.211, "formation_energy_eV_per_atom": -0.978, "structure_is_from": "the Materials Project"}, {"formula": "CH4", "space_group": "I-43m", "share_of_atoms": 0.096, "formation_energy_eV_per_atom": -0.258, "structure_is_from": "the Materials Project"}], "energy_above_that_mixture_meV_per_atom": 302}, "measured": ["Measured at 223 K: a = 7.088 Å, b = 8.305 Å, c = 10.113 Å and β = 109.55° (Oblak et al., Journal of the American Chemical Society, 2014; COD 4121457). The relaxed volume is 5.3% smaller. In the measured cell, the relaxed fractional coordinates put every atom but H within 0.11 Å of its measured place, and every H within 0.28 Å. A measured place of H is often rough, above all where it was found with X-rays, which hardly see H and put it too near the atom that it is bonded to. One C atom's nearest O in the measured crystal lies at 1.18 Å, and in the relaxed one those two lie 1.22 Å apart. Either the calculation or the measurement may be at fault, since published coordinates are often much less sure than the cell."], "notes_on_the_results": {"notes": ["DFT reaches this structure both by itself and after a learned potential has taken the relaxation's first steps. No distortion of lower symmetry was looked for, except any that an order of spins or orbitals brings, so the crystal may be unstable against one.", "Its volume ends 5% smaller than in the measured structure from which it began. The calculation leaves out thermal and zero-point expansion.", "The strongest bonds, judged by their lengths, form separate C₁₁H₁₀O₃Br₂ groups, and the shortest contact between those is H–O at 2.05 Å. Between atoms other than H it is O–O at 2.98 Å.", "No moments survive from a start with parallel spins.", "The band gap is indirect, from the zone-boundary point k = (0.5, 0, 0) to Γ. The least direct gap lies at the zone-boundary point k = (0, 0, 0.5). Here k is in the reciprocal axes of the conventional cell."]}, "run_times": {"relaxation_and_ground_state": ["The learned potential PET-MAD, first guess at the structure, which DFT may not use (52 atoms): 47 s on 4 vCPUs (AMD EPYC).", "r²SCAN+rVV10 single point, 2 runs (52 atoms, 24 k-points, spin-polarised): 17 to 18 s each on 16 vCPUs (AMD EPYC).", "r²SCAN+rVV10 relaxation, 4 runs (52 atoms): from 17 s (12 k-points, 7 steps) to 59 s (24 k-points, 14 steps) on 16 vCPUs, summing to 1.9 min.", "r²SCAN+rVV10 single point with band energies, 3 runs (52 atoms, 24 k-points): from 12 s (bands at 10 k-points) to 28 s (bands at 55 k-points) on 16 vCPUs (AMD EPYC), summing to 59 s.", "Together these used 59 vCPU-minutes."]}}